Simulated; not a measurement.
{"formula": "La2RuPdC", "space_group": "P4/mmm", "property": "electric field gradients and quadrupole couplings", "method": {"name": "r²SCAN", "program": "our DFT code", "known_error": "In our tests on 74 crystals, 83 quadrupole couplings of various elements lay typically 10% from the measured ones, and within 25% four times in five, though small ones can be far off."}, "notes": ["The gradients are for atoms at rest. Vzz is the tensor's principal value of largest size. A coupling is the size of eQVzz/h, for the isotope's tabulated quadrupole moment Q (Stone, IAEA, INDC(NDS)-0833, 2021).", "The gradient at Pd is what is left of large parts that cancel. In our repeats of gradients over 0.3 × 10²¹ V/m² that passed our other checks, our DFT code's and VASP's sizes differed by over a quarter at 3 of 36 sites of Pd and 12 of 55 of Pt."], "caution": "Some of these results are doubtful; see the notes after them.", "structure": {"cell": {"a": 5.305, "c": 3.857}, "sites": [["La", "2e", 0, 0.5, 0.5], ["Ru", "1a", 0, 0, 0], ["Pd", "1c", 0.5, 0.5, 0], ["C", "1b", 0, 0, 0.5]], "relaxed_in": "r²SCAN", "starting_structure": "a calculated one from the Alexandria database"}, "values": {"sites": {"La": {"Vzz_1e21_V_per_m2": -27.0, "asymmetry": 0.3, "Vzz_axis": "at right angles to c (towards a neighbouring C)", "isotope": "139La", "quadrupole_coupling_size_MHz": 134, "highest_NQR_line_MHz": 28.5}, "Ru": {"Vzz_1e21_V_per_m2": -33.0, "asymmetry": 0.0, "isotope": "101Ru", "quadrupole_coupling_size_MHz": 368, "highest_NQR_line_MHz": 110}, "Pd": {"Vzz_1e21_V_per_m2": 4.96, "asymmetry": 0.0, "isotope": "105Pd", "quadrupole_coupling_size_MHz": 79.2, "highest_NQR_line_MHz": 23.8}, "C": {"Vzz_1e21_V_per_m2": -3.72, "asymmetry": 0.0}}}, "ground_state": {"method": "r²SCAN", "program": "our DFT code", "energy_above_hull_meV_per_atom": 88, "magnetic_order": "none"}, "notes_on_the_results": {"notes": ["At Ru, Pd and C, a coarser mesh of k-points may change the gradient by up to a quarter, or by 0.04 × 10²¹ V/m² where it is small."]}, "run_times": {"this_property": ["Our DFT code, r²SCAN single point with electric field gradients, 2 runs (5 atoms): 32 s (1,764 k-points) and 76 s (3,630 k-points) on 4 vCPUs (Intel Xeon)."]}}